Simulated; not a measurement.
{"formula": "MgMn5Rh6", "space_group": "Immm", "property": "magnetic ground state among collinear orders", "method": {"name": "r²SCAN", "program": "dft", "known_error": "On metals of V to Ni other than oxides and halides in our tests, it told rightly whether a magnet has a net moment or is an antiferromagnet in 82 of 96, made strong magnets' net moments 14% too large on average, and gave moments to 13 of 22 that have no magnetic order. Its competing phases and elements may have used any of our builds. Put on one zero, their energies agreed within 0.13 meV per atom in nine of ten, but about one magnetic run in fifty ended in another state."}, "notes": ["The moments are spins alone, and a site's is that within a sphere whose radius is about 0.4 of its atom's shortest bond.", "A label such as Mn1 counts that element's sites, in the structure's order.", "Plain r²SCAN's moments in the antiferromagnetic metals that we tested were about right where the measured ones are large, but 1 to 2 μB too high where those are about 2 μB or less. Plain r²SCAN also gives moments, small or large, to many metals that have no magnetic order.", "r²SCAN's large moments on Mn made several metals' volumes over 5% too large in our tests."], "caution": "Some of these results are doubtful; see the notes after them.", "values": {"magnetic_order": "antiferromagnetic", "kind_of_order_is_decided_in_this_method": true, "net_moment_μB_per_formula_unit": 0.0, "site_moments_μB": {"Mg": [0.04, -0.04], "Mn1": [3.86, -3.86], "Mn2": [3.84, -3.84], "Mn3": [3.84, -3.84], "Rh1": [0.49, -0.49], "Rh2": [0.26, -0.26]}, "list_of_orders": [{"order": "the ground state's order (spins opposed in none of the Mn1–Mn2 pairs at 3.03 Å, none of the Mn2–Mn3 pairs at 3.03 Å, all at 3.05 Å and 4/7 of the Mn2–Mn2 pairs at 4.29 Å)", "energy_meV_per_magnetic_atom": -31}, {"order": "spins opposed in half of the Mn1–Mn2 pairs at 3.03 Å, half of the Mn2–Mn3 pairs at 3.03 Å, half at 3.05 Å and 4/7 of the Mn2–Mn2 pairs at 4.29 Å", "energy_meV_per_magnetic_atom": -27}, {"order": "spins opposed in none of the Mn1–Mn2 pairs at 3.03 Å, half of the Mn2–Mn3 pairs at 3.03 Å, all at 3.05 Å and 2/7 of the Mn2–Mn2 pairs at 4.29 Å", "energy_meV_per_magnetic_atom": -22}, {"order": "spins opposed in all of the Mn1–Mn2 pairs at 3.03 Å, half of the Mn2–Mn3 pairs at 3.03 Å, none at 3.05 Å and 2/7 of the Mn2–Mn2 pairs at 4.29 Å", "energy_meV_per_magnetic_atom": -21}, {"order": "parallel spins", "energy_meV_per_magnetic_atom": 0}]}, "structure": {"cell": {"a": 4.268, "b": 6.141, "c": 12.867}, "sites": [["Mg", "2a", 0, 0, 0], ["Mn", "2d", 0.5, 0, 0.5], ["Mn", "4i", 0, 0, 0.3342], ["Mn", "4j", 0.5, 0, 0.1645], ["Rh", "4h", 0, 0.2453, 0.5], ["Rh", "8l", 0, 0.2534, 0.1699]], "relaxed_in": "r²SCAN", "starting_structure": "a calculated one from the Alexandria database"}, "ground_state": {"method": "r²SCAN", "program": "dft", "energy_above_hull_meV_per_atom": 0}, "notes_on_the_results": {"notes": ["By their coarse meshes of k-points, the list's energies can be several meV off.", "Spins are parallel out to 3.02 Å, and opposed in all of the Mn2–Mn3 pairs at 3.05 Å and in none at 3.07 Å. The spins form (001) layers 2.2 Å apart, three up and three down.", "This is the lowest state found from 27 collinear starts. The list's distances and energies, per Mn, are from rougher runs with fewer k-points, on the structure relaxed from parallel spins. With the two compared states relaxed and with the full k-points, this state lies 42 meV per Mn below parallel spins. The list leaves out further states, from −17.7 up."]}}